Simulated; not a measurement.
{"series": "Ni adatoms at an A step (with a square microfacet) of metals' close-packed faces", "what_changes": "the substrate's metal", "about": "These values are gathered from the members' own records, and the series may have further members that aren't given here. A pair of members is compared in the methods that have both. The methods disagree on it if two put it in opposite orders, each by more than any stated margin, and it's otherwise too close to tell if one is within that margin. Signs are counted likewise. A percentage is null where the mean size is within the margin. Agreement between methods doesn't show that they're right.", "quantities": [{"quantity": "energy at the step's foot, from the terrace, in eV", "methods_and_checks": ["Plane-wave PAW in the DFT code. Sites and paths were searched on a learned potential that was corrected to each member's first method, and were converged in every semilocal one, while any hybrid's values are single points. The steps lie only four to six rows apart, and wider terraces weren't tried. That, the slab's thinness and its k-mesh can each move a small value by a large part of itself. It is negative where the step's foot binds the adatom more strongly than the terrace does. It wasn't checked against measurements."], "members": [{"member": "Mg(0001)", "note": "Its own record lists a doubt, and the adatom is only metastable on the surface.", "r²SCAN+rVV10": -1.016, "PBEsol": -1.019, "RPBE": -0.844}, {"member": "Al(111)", "note": "Its own record lists a doubt, and the adatom is only metastable on the surface.", "r²SCAN+rVV10": -1.268, "PBEsol": -1.212, "RPBE": -1.015}, {"member": "Ti(0001)", "note": "Its own record lists a doubt.", "PBEsol": -0.526, "r²SCAN+rVV10": -0.851, "RPBE": -0.533}, {"member": "Co(0001)", "RPBE": -0.742, "r²SCAN+rVV10": -0.77}, {"member": "fcc Co(111)", "RPBE": -0.676, "r²SCAN+rVV10": -0.695}, {"member": "Ni(111)", "RPBE": -0.807, "r²SCAN+rVV10": -1.018}, {"member": "Cu(111)", "r²SCAN+rVV10": -0.763, "PBEsol": -0.911, "RPBE": -0.728}, {"member": "Ru(0001)", "note": "Its own record lists a doubt.", "PBEsol": -0.974, "r²SCAN+rVV10": -0.953, "RPBE": -0.806}, {"member": "Rh(111)", "note": "Its own record lists a doubt.", "PBEsol": -1.04, "r²SCAN+rVV10": -0.994, "RPBE": -0.833}, {"member": "Pd(111)", "note": "Its own record lists a doubt.", "PBEsol": -0.926, "r²SCAN+rVV10": -0.849, "RPBE": -0.724}, {"member": "Ag(111)", "note": "Its own record lists a doubt.", "r²SCAN+rVV10": -0.701, "PBEsol": -0.851, "RPBE": -0.636}, {"member": "Hf(0001)", "note": "Its own record lists a doubt.", "PBEsol": -0.64, "r²SCAN+rVV10": -0.772, "RPBE": -0.476}, {"member": "Re(0001)", "r²SCAN+rVV10": -0.984, "PBEsol": -0.976, "RPBE": -0.82}, {"member": "Os(0001)", "note": "Its own record lists a doubt.", "r²SCAN+rVV10": -1.102, "PBEsol": -1.097, "RPBE": -0.931}, {"member": "Ir(111)", "note": "Its own record lists a doubt.", "r²SCAN+rVV10": -1.17, "PBEsol": -1.158, "RPBE": -0.94}, {"member": "Pt(111)", "note": "Its own record lists a doubt.", "PBEsol": -0.962, "r²SCAN+rVV10": -0.881, "RPBE": -0.724}, {"member": "Au(111)", "r²SCAN+rVV10": -0.868, "PBEsol": -0.96, "RPBE": -0.706}], "agreement": {"margin": 0.02, "RPBE against r²SCAN+rVV10": {"on_each_member's_sign": {"agree": 17, "disagree": 0}, "on_each_pair's_order": {"agree": 107, "disagree": 9, "too_close_to_tell": 20}, "mean_difference": 0.16, "mean_absolute_difference_as_percent_of_the_mean_size": 17.3, "mean_absolute_difference_in_changes_between_members_as_percent_of_their_mean_size": 53.1}, "PBEsol against r²SCAN+rVV10": {"on_each_member's_sign": {"agree": 14, "disagree": 0}, "on_each_pair's_order": {"agree": 74, "disagree": 5, "too_close_to_tell": 12}, "mean_difference": -0.00571, "mean_absolute_difference_as_percent_of_the_mean_size": 8.8, "mean_absolute_difference_in_changes_between_members_as_percent_of_their_mean_size": 69.1}}}, {"quantity": "adsorption energy at the step's foot, in eV", "methods_and_checks": ["Plane-wave PAW in the DFT code. Sites and paths were searched on a learned potential that was corrected to each member's first method, and were converged in every semilocal one, while any hybrid's values are single points. The steps lie only four to six rows apart, and wider terraces weren't tried. That, the slab's thinness and its k-mesh can each move a small value by a large part of itself. An adsorption energy is from the clean slab and the free atom, and is negative where the atom binds. Against 26 measured adsorption energies of metal atoms, nearly all on metals, r²SCAN+rVV10's median error is 26% (0.53 eV; always guessing the measured median gives 15%), and it binds too strongly in 21. That misses our mark of 10%."], "members": [{"member": "Mg(0001)", "note": "Its own record lists a doubt, and the adatom is only metastable on the surface.", "r²SCAN+rVV10": -3.858, "PBEsol": -4.678, "RPBE": -3.624}, {"member": "Al(111)", "note": "Its own record lists a doubt, and the adatom is only metastable on the surface.", "r²SCAN+rVV10": -5.15, "PBEsol": -5.899, "RPBE": -4.661}, {"member": "Ti(0001)", "note": "Its own record lists a doubt.", "PBEsol": -6.111, "r²SCAN+rVV10": -5.367, "RPBE": -4.914}, {"member": "Co(0001)", "RPBE": -4.038, "r²SCAN+rVV10": -4.583}, {"member": "fcc Co(111)", "RPBE": -4.049, "r²SCAN+rVV10": -4.524}, {"member": "Ni(111)", "RPBE": -3.874, "r²SCAN+rVV10": -4.57}, {"member": "Cu(111)", "r²SCAN+rVV10": -3.919, "PBEsol": -4.591, "RPBE": -3.361}, {"member": "Zr(0001)", "note": "Its own record lists a doubt.", "PBEsol": -6.114, "r²SCAN+rVV10": -5.398, "RPBE": -4.939}, {"member": "Ru(0001)", "note": "Its own record lists a doubt.", "PBEsol": -5.662, "r²SCAN+rVV10": -4.951, "RPBE": -4.362}, {"member": "Rh(111)", "note": "Its own record lists a doubt.", "PBEsol": -5.327, "r²SCAN+rVV10": -4.796, "RPBE": -4.034}, {"member": "Pd(111)", "note": "Its own record lists a doubt.", "PBEsol": -4.888, "r²SCAN+rVV10": -4.567, "RPBE": -3.687}, {"member": "Ag(111)", "note": "Its own record lists a doubt.", "r²SCAN+rVV10": -3.319, "PBEsol": -3.957, "RPBE": -2.718}, {"member": "Hf(0001)", "note": "Its own record lists a doubt.", "PBEsol": -6.247, "r²SCAN+rVV10": -5.61, "RPBE": -5.045}, {"member": "Re(0001)", "r²SCAN+rVV10": -5.316, "PBEsol": -6.023, "RPBE": -4.752}, {"member": "Os(0001)", "note": "Its own record lists a doubt.", "r²SCAN+rVV10": -5.396, "PBEsol": -6.053, "RPBE": -4.756}, {"member": "Ir(111)", "note": "Its own record lists a doubt.", "r²SCAN+rVV10": -5.232, "PBEsol": -5.747, "RPBE": -4.445}, {"member": "Pt(111)", "note": "Its own record lists a doubt.", "PBEsol": -5.257, "r²SCAN+rVV10": -4.953, "RPBE": -4.018}, {"member": "Au(111)", "r²SCAN+rVV10": -3.859, "PBEsol": -4.407, "RPBE": -3.149}], "agreement": {"margin": 0.02, "all methods": {"on_each_member's_sign": {"agree": 18, "disagree": 0}, "on_each_pair's_order": {"agree": 134, "disagree": 7, "too_close_to_tell": 12}}, "RPBE against r²SCAN+rVV10": {"on_each_member's_sign": {"agree": 18, "disagree": 0}, "on_each_pair's_order": {"agree": 135, "disagree": 6, "too_close_to_tell": 12}, "mean_difference": 0.608, "mean_absolute_difference_as_percent_of_the_mean_size": 12.8, "mean_absolute_difference_in_changes_between_members_as_percent_of_their_mean_size": 25.8}, "PBEsol against r²SCAN+rVV10": {"on_each_member's_sign": {"agree": 15, "disagree": 0}, "on_each_pair's_order": {"agree": 97, "disagree": 4, "too_close_to_tell": 4}, "mean_difference": -0.618, "mean_absolute_difference_as_percent_of_the_mean_size": 12.9, "mean_absolute_difference_in_changes_between_members_as_percent_of_their_mean_size": 20.7}}}, {"quantity": "barrier for hopping along the step's foot, in eV", "methods_and_checks": ["Plane-wave PAW in the DFT code. Sites and paths were searched on a learned potential that was corrected to each member's first method, and were converged in every semilocal one, while any hybrid's values are single points. The steps lie only four to six rows apart, and wider terraces weren't tried. That, the slab's thinness and its k-mesh can each move a small value by a large part of itself. A barrier for hopping is the highest saddle on the lowest route that was found from the adatom's lowest site to a copy of it, less that site's energy. Against 5 measured barriers along steps, r²SCAN+rVV10's median error is 35% (0.27 eV), and against 10 measured Ehrlich–Schwoebel barriers it is 0.15 eV (120% of their mean size), with 0.68 eV the worst. PBEsol's are 39% and 136%, and RPBE's 30% and 98%. Always guessing the median measured value would err by 18% and 0.05 eV (44%), so both miss our marks. It was noticed afterwards that one measured descent probably counts from a trap at the step's brink. Counted so, r²SCAN+rVV10's median error falls to 0.10 eV (85%), which still misses. Real steps have kinks, at which descent can be easier."], "members": [{"member": "Ti(0001)", "note": "Its own record lists a doubt.", "PBEsol": 0.376, "r²SCAN+rVV10": 0.482, "RPBE": 0.377}, {"member": "Co(0001)", "RPBE": 0.439, "r²SCAN+rVV10": 0.409}, {"member": "fcc Co(111)", "RPBE": 0.364, "r²SCAN+rVV10": 0.394}, {"member": "Ni(111)", "RPBE": 0.413, "r²SCAN+rVV10": 0.495}, {"member": "Cu(111)", "r²SCAN+rVV10": 0.417, "PBEsol": 0.474, "RPBE": 0.418}, {"member": "Zr(0001)", "note": "Its own record lists a doubt.", "PBEsol": 0.546, "r²SCAN+rVV10": 0.597, "RPBE": 0.509}, {"member": "Ru(0001)", "note": "Its own record lists a doubt.", "PBEsol": 0.807, "r²SCAN+rVV10": 0.791, "RPBE": 0.686}, {"member": "Rh(111)", "note": "Its own record lists a doubt.", "PBEsol": 0.671, "r²SCAN+rVV10": 0.6, "RPBE": 0.564}, {"member": "Pd(111)", "note": "Its own record lists a doubt.", "PBEsol": 0.609, "r²SCAN+rVV10": 0.498, "RPBE": 0.494}, {"member": "Ag(111)", "note": "Its own record lists a doubt.", "r²SCAN+rVV10": 0.417, "PBEsol": 0.558, "RPBE": 0.44}, {"member": "Hf(0001)", "note": "Its own record lists a doubt.", "PBEsol": 0.648, "r²SCAN+rVV10": 0.706, "RPBE": 0.585}, {"member": "Re(0001)", "r²SCAN+rVV10": 0.967, "PBEsol": 0.976, "RPBE": 0.871}, {"member": "Os(0001)", "note": "Its own record lists a doubt.", "r²SCAN+rVV10": 0.985, "PBEsol": 0.981, "RPBE": 0.851}, {"member": "Ir(111)", "note": "Its own record lists a doubt.", "r²SCAN+rVV10": 0.814, "PBEsol": 0.876, "RPBE": 0.753}, {"member": "Pt(111)", "note": "Its own record lists a doubt.", "PBEsol": 0.812, "r²SCAN+rVV10": 0.675, "RPBE": 0.664}, {"member": "Au(111)", "r²SCAN+rVV10": 0.619, "PBEsol": 0.764, "RPBE": 0.62}], "agreement": {"margin": 0.02, "RPBE against r²SCAN+rVV10": {"on_each_member's_sign": {"agree": 16, "disagree": 0}, "on_each_pair's_order": {"agree": 100, "disagree": 7, "too_close_to_tell": 13}, "mean_difference": -0.0511, "mean_absolute_difference_as_percent_of_the_mean_size": 9.4, "mean_absolute_difference_in_changes_between_members_as_percent_of_their_mean_size": 28.7}, "PBEsol against r²SCAN+rVV10": {"on_each_member's_sign": {"agree": 13, "disagree": 0}, "on_each_pair's_order": {"agree": 65, "disagree": 6, "too_close_to_tell": 7}, "mean_difference": 0.0408, "mean_absolute_difference_as_percent_of_the_mean_size": 11.3, "mean_absolute_difference_in_changes_between_members_as_percent_of_their_mean_size": 43.5}}}, {"quantity": "Ehrlich–Schwoebel barrier, by a hop, in eV", "methods_and_checks": ["Plane-wave PAW in the DFT code. Sites and paths were searched on a learned potential that was corrected to each member's first method, and were converged in every semilocal one, while any hybrid's values are single points. The steps lie only four to six rows apart, and wider terraces weren't tried. That, the slab's thinness and its k-mesh can each move a small value by a large part of itself. An Ehrlich–Schwoebel barrier is the descent's saddle less that of the terrace's hop. Against 5 measured barriers along steps, r²SCAN+rVV10's median error is 35% (0.27 eV), and against 10 measured Ehrlich–Schwoebel barriers it is 0.15 eV (120% of their mean size), with 0.68 eV the worst. PBEsol's are 39% and 136%, and RPBE's 30% and 98%. Always guessing the median measured value would err by 18% and 0.05 eV (44%), so both miss our marks. It was noticed afterwards that one measured descent probably counts from a trap at the step's brink. Counted so, r²SCAN+rVV10's median error falls to 0.10 eV (85%), which still misses. Real steps have kinks, at which descent can be easier."], "members": [{"member": "Ti(0001)", "note": "Its own record lists a doubt.", "PBEsol": 1.145, "r²SCAN+rVV10": 1.031, "RPBE": 0.886}, {"member": "Co(0001)", "RPBE": 0.448, "r²SCAN+rVV10": 0.705}, {"member": "fcc Co(111)", "RPBE": 0.489, "r²SCAN+rVV10": 0.746}, {"member": "Ni(111)", "RPBE": 0.478, "r²SCAN+rVV10": 0.55}, {"member": "Cu(111)", "r²SCAN+rVV10": 0.582, "PBEsol": 0.781, "RPBE": 0.59}, {"member": "Ru(0001)", "note": "Its own record lists a doubt.", "PBEsol": 0.47, "r²SCAN+rVV10": 0.449, "RPBE": 0.359}, {"member": "Rh(111)", "note": "Its own record lists a doubt.", "PBEsol": 0.448, "RPBE": 0.344}, {"member": "Pd(111)", "note": "Its own record lists a doubt.", "PBEsol": 0.548, "r²SCAN+rVV10": 0.607, "RPBE": 0.479}, {"member": "Ag(111)", "note": "Its own record lists a doubt.", "r²SCAN+rVV10": 0.411, "PBEsol": 0.634, "RPBE": 0.394}, {"member": "Hf(0001)", "note": "Its own record lists a doubt.", "PBEsol": 1.059, "r²SCAN+rVV10": 1.029, "RPBE": 0.897}, {"member": "Re(0001)", "r²SCAN+rVV10": 0.323, "PBEsol": 0.327, "RPBE": 0.196}, {"member": "Os(0001)", "note": "Its own record lists a doubt.", "r²SCAN+rVV10": 0.095, "PBEsol": 0.105, "RPBE": 0.001}, {"member": "Ir(111)", "note": "Its own record lists a doubt.", "r²SCAN+rVV10": 0.123, "PBEsol": 0.119, "RPBE": 0.04}, {"member": "Pt(111)", "note": "Its own record lists a doubt.", "PBEsol": 0.132, "r²SCAN+rVV10": 0.247, "RPBE": 0.114}, {"member": "Au(111)", "r²SCAN+rVV10": 0.194, "PBEsol": 0.373, "RPBE": 0.239}], "agreement": {"margin": 0.02, "r²SCAN+rVV10 against RPBE": {"on_each_member's_sign": {"agree": 13, "disagree": 0, "too_close_to_tell": 1}, "on_each_pair's_order": {"agree": 79, "disagree": 8, "too_close_to_tell": 4}, "mean_difference": 0.106, "mean_absolute_difference_as_percent_of_the_mean_size": 28.3, "mean_absolute_difference_in_changes_between_members_as_percent_of_their_mean_size": 30.5}, "PBEsol against RPBE": {"on_each_member's_sign": {"agree": 11, "disagree": 0, "too_close_to_tell": 1}, "on_each_pair's_order": {"agree": 61, "disagree": 1, "too_close_to_tell": 4}, "mean_difference": 0.134, "mean_absolute_difference_as_percent_of_the_mean_size": 35.3, "mean_absolute_difference_in_changes_between_members_as_percent_of_their_mean_size": 23.7}}}, {"quantity": "Ehrlich–Schwoebel barrier, by exchange, in eV", "methods_and_checks": ["Plane-wave PAW in the DFT code. Sites and paths were searched on a learned potential that was corrected to each member's first method, and were converged in every semilocal one, while any hybrid's values are single points. The steps lie only four to six rows apart, and wider terraces weren't tried. That, the slab's thinness and its k-mesh can each move a small value by a large part of itself. An Ehrlich–Schwoebel barrier is the descent's saddle less that of the terrace's hop. Against 5 measured barriers along steps, r²SCAN+rVV10's median error is 35% (0.27 eV), and against 10 measured Ehrlich–Schwoebel barriers it is 0.15 eV (120% of their mean size), with 0.68 eV the worst. PBEsol's are 39% and 136%, and RPBE's 30% and 98%. Always guessing the median measured value would err by 18% and 0.05 eV (44%), so both miss our marks. It was noticed afterwards that one measured descent probably counts from a trap at the step's brink. Counted so, r²SCAN+rVV10's median error falls to 0.10 eV (85%), which still misses. Real steps have kinks, at which descent can be easier."], "members": [{"member": "Ti(0001)", "note": "Its own record lists a doubt.", "PBEsol": 0.22, "r²SCAN+rVV10": 0.11, "RPBE": 0.322}, {"member": "Co(0001)", "RPBE": 0.265, "r²SCAN+rVV10": 0.172}, {"member": "fcc Co(111)", "RPBE": 0.262, "r²SCAN+rVV10": 0.315}, {"member": "Ni(111)", "RPBE": 0.307, "r²SCAN+rVV10": 0.346}, {"member": "Cu(111)", "r²SCAN+rVV10": 0.295, "PBEsol": 0.186, "RPBE": 0.165}, {"member": "Ru(0001)", "note": "Its own record lists a doubt.", "PBEsol": 0.652, "r²SCAN+rVV10": 0.58, "RPBE": 0.61}, {"member": "Rh(111)", "note": "Its own record lists a doubt.", "PBEsol": 0.519, "r²SCAN+rVV10": 0.463, "RPBE": 0.459}, {"member": "Pd(111)", "note": "Its own record lists a doubt.", "PBEsol": 0.191, "r²SCAN+rVV10": 0.243, "RPBE": 0.176}, {"member": "Ag(111)", "note": "Its own record lists a doubt.", "r²SCAN+rVV10": 0.14, "PBEsol": 0.112, "RPBE": 0.055}, {"member": "Hf(0001)", "note": "Its own record lists a doubt.", "PBEsol": 0.422, "r²SCAN+rVV10": 0.469, "RPBE": 0.616}, {"member": "Re(0001)", "r²SCAN+rVV10": 0.326, "PBEsol": 0.388, "RPBE": 0.431}, {"member": "Ir(111)", "note": "Its own record lists a doubt.", "r²SCAN+rVV10": 0.66, "PBEsol": 0.758, "RPBE": 0.668}, {"member": "Pt(111)", "note": "Its own record lists a doubt.", "PBEsol": 0.096, "r²SCAN+rVV10": 0.212, "RPBE": 0.086}, {"member": "Au(111)", "r²SCAN+rVV10": -0.138, "PBEsol": -0.11, "RPBE": -0.169}], "agreement": {"margin": 0.02, "RPBE against r²SCAN+rVV10": {"on_each_member's_sign": {"agree": 14, "disagree": 0}, "on_each_pair's_order": {"agree": 74, "disagree": 9, "too_close_to_tell": 8}, "mean_difference": 0.00429, "mean_absolute_difference_as_percent_of_the_mean_size": 25.3, "mean_absolute_difference_in_changes_between_members_as_percent_of_their_mean_size": 50.6}, "PBEsol against r²SCAN+rVV10": {"on_each_member's_sign": {"agree": 11, "disagree": 0}, "on_each_pair's_order": {"agree": 48, "disagree": 4, "too_close_to_tell": 3}, "mean_difference": 0.00673, "mean_absolute_difference_as_percent_of_the_mean_size": 21.4, "mean_absolute_difference_in_changes_between_members_as_percent_of_their_mean_size": 35.4}}}]}